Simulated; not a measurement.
{"formula": "VAsTe4", "space_group": "C2/m", "property": "magnetic moments under pressure", "method": {"name": "r²SCAN+rVV10, from cells of slightly less and more volume with the shape and atoms relaxed, at 0 K", "program": "dft", "known_error": "In our tests of r²SCAN on three strongly magnetic metals, the net moment's fall with pressure was within 12% of the measured one in two of them, but three times too small in YFe₂, and in 29 crystals whose d ln m/d ln V was 1 or more, another meta-GGA found no magnetic order in half, and typically differed by a factor of two in the rest."}, "notes": ["Its molecules, chains or layers are only weakly bound to one another, so the modulus, and any slope per GPa, is rough.", "The values leave out spin–orbit coupling.", "The remaining notes are on the crystal's structure and ground state.", "r²SCAN+rVV10 can give a metal moments that are too large, or that the real one lacks, and can choose the wrong order."], "caution": "The crystal's structure or ground state is in some doubt; see the notes after the results.", "values": {"log_moment_slope_with_log_volume": 0.33, "hydrostatic_bulk_modulus_GPa": 26.4}, "structure": {"cell": {"a": 13.496, "b": 3.55, "c": 7.125, "beta": 98.47}, "sites": [["V", "2a", 0, 0, 0], ["As", "2d", 0, 0.5, 0.5], ["Te", "4i", 0.1253, 0, 0.3411], ["Te", "4i", 0.3781, 0, 0.1407]], "relaxed_in": "r²SCAN+rVV10", "starting_structure": "a calculated one from the Alexandria database"}, "ground_state": {"method": "r²SCAN+rVV10", "program": "dft", "energy_above_hull_meV_per_atom": 89, "magnetic_order": "ferromagnetic", "kind_of_order_is_decided_in_this_method": false}, "notes_on_the_results": {"notes": ["With 2% less and more volume (steps of 0.02 in ln V), and the shape and atoms relaxed, in the same magnetic order, the pressure changes by +0.58 and −0.47 GPa, which is a bulk modulus of 26.4 GPa. Each 1% of volume changes a by 0.75%, b by 0.13% and c by 0.10%, and the angles too.", "The integral of the spin density's size, which is 0.46 μB per atom, changes by −0.70% when squeezed and by +0.61% when stretched, so d ln m/d ln V is 0.33. The net moment changes by −0.004 and +0.002 μB per formula unit.", "The remaining notes are on the crystal's structure and ground state.", "The magnetic order is undecided, since the lowest states are too close to rank with confidence."]}, "run_times": {"this_property": ["r²SCAN+rVV10 relaxation in a fixed cell, 9 runs (6 atoms, 576 k-points, spin-polarised): from 22 s (1 step) to 87 s (4 steps) on 16 vCPUs (Intel Xeon), summing to 7.8 min."]}}